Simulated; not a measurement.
{"formula": "PrAs", "space_group": "Fm-3m", "property": "relaxed structure and ground state", "method": {"name": "PBE+D3", "program": "our DFT code", "in_general": "The crystal is relaxed with density functional theory in our DFT code, a plane-wave PAW code, using PBE+D3, with spin. That is PBE, a GGA functional, with the D3(BJ) correction for dispersion forces. DFT starts from a learned potential's guess (PET-MAD or PET-OMat) where that lies near the starting structure, and from the starting structure too where the guess goes far. A few collinear magnetic orders are tried wherever a moment survives, and the relaxation keeps the starting symmetry unless such an order lowers it. All this is at 0 K, for perfectly ordered crystals, without zero-point energy, spin–orbit coupling or a Hubbard U.", "caveats": ["Holding 4f in the core can leave false steps in formation energy against La and Lu, which keep it in the valence. We haven't measured them in PBE+D3. A frozen 4f shell overstates the lanthanides' contraction. In our r²SCAN tests against measured cells, insulators' volumes were typically 2% too large with Pr or Nd and 1 to 2% too small with Dy to Tm, against 0.5% too large with Y, La or Lu.", "Our PAW files hold the 4f electrons of Pr in the core, as those of a trivalent ion, so its 4f moments and levels are left out unless a method treats that shell by name."]}, "notes": ["Pr is calculated as trivalent, with its 4f electrons held in the core, so their moment and levels are left out. Its PAW file is pslibrary's, regenerated by Quantum ESPRESSO 7.5's atomic code with an added f projector that was set by agreement with VASP.", "Holding 4f in the core can leave false steps in formation energy against La and Lu, which keep it in the valence. We haven't measured them in PBE+D3. A frozen 4f shell overstates the lanthanides' contraction. In our r²SCAN tests against measured cells, insulators' volumes were typically 2% too large with Pr or Nd and 1 to 2% too small with Dy to Tm, against 0.5% too large with Y, La or Lu."], "values": {"volume_Å3_per_atom": 27.26, "density_g_per_cm3": 6.57, "formation_energy_eV_per_atom": -1.507, "band_gap_eV": 0.0, "magnetic_order_without_4f_moments": "none"}, "structure": {"cell": {"a": 6.02}, "sites": [["Pr", "4a", 0, 0, 0], ["As", "4b", 0.5, 0.5, 0.5]], "relaxed_in": "PBE+D3", "starting_structure": "a measured one from the Crystallography Open Database", "before_relaxation": {"space_group": "Fm-3m", "cell": {"a": 5.997}, "sites": [["Pr", "4a", 0, 0, 0], ["As", "4b", 0.5, 0.5, 0.5]]}}, "measured": ["Measured at an unlisted temperature: a = 5.997 Å (Wyckoff, Crystal Structures, volume 1, 1963; COD 9008698). The relaxed volume is 1.1% larger."], "notes_on_the_results": {"notes": ["Relaxed PrAs: space group Fm-3m, 2 atoms in the primitive cell, 27.26 Å³ per atom, 6.57 g/cm³", "Neighbours: Pr has 6 As at 3.01 Å [PrAs₆ octahedron]. As has 6 Pr at 3.01 Å.", "Formation energy: −1.507 eV per atom, from double hcp Pr (space group P6_3/mmc) and grey As (space group R-3m).", "Magnetism: no moments. No lower state came from starting with parallel spins. Pr's 4f moment is left out, since its 4f electrons are held in the core.", "Band gap (PBE+D3): none, so it is a metal. Its electrons could fill whole bands, but these overlap the next by at least 0.80 eV. The density of states at the Fermi level, averaged over about 0.1 eV, is 0.12 per eV per atom."]}, "run_times": {"this_calculation": ["Our DFT code, PBE+D3 single point, 4 runs (2 atoms): from 1 s (1,024 k-points, light settings) to 4 s (1,024 k-points, spin-polarised, light settings) on 4 vCPUs (AMD EPYC), summing to 10 s.", "Our DFT code, PBE+D3 relaxation, 2 runs (2 atoms): 5 s (12×12×12 k-mesh, 5 steps) and 7 s (16×16×16 k-mesh, 4 steps) on 4 vCPUs (AMD EPYC).", "Our DFT code, PBE+D3 single point with band energies (2 atoms, 9×9×9 k-mesh, bands at 145 k-points): 2 s on 4 vCPUs (AMD EPYC).", "s-dftd3, D3 dispersion energies at several volumes (2 atoms): 1 s on 4 vCPUs (Intel Xeon).", "Together these used 1.7 vCPU-minutes."]}}